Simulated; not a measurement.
{"formula": "Cu2GaBS4", "space_group": "I-4", "property": "point defect", "of": {"defect": "S on Ga's site"}, "method": {"name": "r²SCAN supercell at one k-point, searched from several starting structures in PBEsol, corrected for its size, and set against HSE06's band edges", "program": "VASP 6.6.1, with our DFT code for the band edges and the permittivity, and pydefect 0.10.1 for the correction", "known_error": "This sort of defect wasn't checked systematically, but donors' levels deeper than 0.1 eV were 0.4 eV from measured ones on average, and anion vacancies' 0.6 eV; formation energies were 0.5 eV off for Schottky and Frenkel pairs, nearly all in halides, and a like calculation of neutral oxygen vacancies was 0.8 eV off."}, "notes": ["Charges from +3 to −3 were calculated, in a supercell of 48 atoms whose images lie 9.5 Å apart. There, at one mean-value k-point, away from Γ, VASP relaxed 28 defect structures with PBEsol, and then, with r²SCAN, the best at each charge that the defect held. A relaxation stops, often at its first step in the second functional, once it is predicted to gain under 4 meV more in the first or 8 meV in the second, and that gain is counted. One that runs out of steps may have up to 50 meV left. The size correction (after Kumagai and Oba) uses a static permittivity of 9.4 to 9.7 by axis.", "The remaining notes are on the crystal's structure and ground state.", "r²SCAN puts Cu's and Ag's filled d levels too high, so such a compound's gap is typically 0.6 to 1.1 eV too narrow, and can close."], "caution": "Some of these results are doubtful; see the notes after them.", "structure": {"cell": {"a": 5.138, "c": 9.851}, "sites": [["Cu", "2a", 0, 0, 0], ["Cu", "2c", 0, 0.5, 0.25], ["Ga", "2b", 0, 0, 0.5], ["B", "2d", 0, 0.5, 0.75], ["S", "8g", 0.2185, 0.2778, 0.8627]], "relaxed_in": "r²SCAN", "starting_structure": "a calculated one from the Open Quantum Materials Database"}, "values": {"host_band_gap_eV": 3.08, "stable_charges": [0, -1, -2, -3], "further_charges_may_be_stable": true, "transition_levels": [{"charges": "0/-1", "above_valence_band_eV": 1.14, "below_conduction_band_eV": 1.94}, {"charges": "-1/-2", "above_valence_band_eV": 1.73, "below_conduction_band_eV": 1.35}, {"charges": "-2/-3", "above_valence_band_eV": 2.26, "below_conduction_band_eV": 0.82}], "formation_energy_with_fermi_level_at_valence_band_top_eV": {"0": 2.85, "-1": 3.99, "-2": 5.72, "-3": 7.98}, "formation_energy_with_fermi_level_in_mid_gap_eV": 2.45, "growth_for_these_energies": {"favours_the_defect": "most", "chemical_potentials_from_elements_at_0_K_eV": {"S": -0.36, "Ga": -1.77}, "in_equilibrium_with": ["the phases into which the crystal would decompose, in its place", "solid CuBS₂ from the Materials Project", "solid CuGaS₂ from the Materials Project", "solid B₂S₃ from our own calculations", "solid Cu₃BS₄ from Alexandria"]}, "opposite_growth": {"chemical_potentials_from_elements_at_0_K_eV": {"S": -0.74, "Ga": -1.36}, "in_equilibrium_with": ["the phases into which the crystal would decompose, in its place", "elemental Cu", "solid CuBS₂ from the Materials Project", "solid CuGaS₂ from the Materials Project", "solid CuB₄S₂ from our own calculations"], "adds_to_formation_energy_eV": 0.79}, "unpaired_electrons": {"0": 1, "-1": 0, "-2": 1, "-3": 0}, "capture_of_a_carrier": {"charge_before": -2, "captures": "hole", "zero_phonon_line_eV": 1.73, "relaxation_energy_eV": 0.25, "mean_phonon_energy_meV": 23, "huang_rhys_factor": null, "classical_barrier_to_nonradiative_capture_eV": 2.23, "emission_peak_if_radiative_eV": 1.48, "emission_width_at_300_K_eV": 0.27}}, "ground_state": {"method": "r²SCAN", "program": "our DFT code", "energy_above_hull_meV_per_atom": 9, "magnetic_order": "none"}, "notes_on_the_results": {"notes": ["Aligned by the mean electrostatic potential, HSE06's valence-band top lies 0.71 eV below r²SCAN's, and its conduction-band bottom 0.16 eV above r²SCAN's, whose gap is 2.20 eV with the supercell's settings. Unless it is said below, a deep level stays put while those edges move, so its depth changes by that edge's shift.", "It isn't clear whether one of its orbitals shifts with a band edge from r²SCAN to HSE06, which leaves its donor level (between 2.41 and 3.08 eV below the conduction-band bottom) unsettled.", "At a charge of +1, it has 2 S at 2.08 to 2.16 Å, where Ga had 4 S at 2.29 Å (of which 2 S are now 2.82 Å away), and lies 0.5 Å off the site. At a charge of 0, with one unpaired electron and 58% of the atoms' spin on two S and three Cu, it has 3 S at 2.15 to 2.61 Å, where Ga had 4 S at 2.29 Å (of which 1 S is now 3.04 Å away), and lies 0.7 Å off the site. At a charge of −1, it has 2 S at 2.16 to 2.19 Å, where Ga had 4 S at 2.29 Å (of which 2 S are now 2.69 to 3.08 Å away), and lies 0.8 Å off the site. At a charge of −2, with one unpaired electron and 57% of the atoms' spin on one Cu and two S, it has 1 S at 2.05 Å and 2 Cu at 2.32 to 2.36 Å, where Ga had 4 S at 2.29 Å (of which 3 S are now 2.67 to 3.21 Å away), and lies 1.3 Å off the site, and one S atom has moved 0.9 Å away from the defect's site. At a charge of −3, it has 1 S at 2.04 Å and 2 Cu at 2.30 to 2.33 Å, where Ga had 4 S at 2.29 Å (of which 3 S are now 2.82 to 3.33 Å away), and lies 1.6 Å off the site, and one S atom has moved 1.1 Å away from the defect's site.", "These energies put the crystal 9 meV per atom above its competing phases of other formulas, which is within the functional's error, so it is taken as level with them, which narrows the chemical potentials' range or fixes them.", "At a charge of −2 the defect can capture a hole from the valence-band top, which frees 1.73 eV. The atoms then move, by 11.1 amu^½ Å in mass-weighted distance, and give 0.25 eV to phonons, so the emission peaks at 1.48 eV. Of that relaxation, 0.09 eV is the correction for the cell's size, mostly for the ions' polarisation beyond it. The motion and its forces are only those within the cell. By the forces that set off that motion, the phonons' mean energy is 23 meV, and so the Huang–Rhys factor is 11. That makes the band 0.18 eV wide at half its height in the cold, and 0.27 eV at 300 K. The two states' parabolas cross 2.2 eV up, which is the classical barrier to capture without light. Any error in HSE06's gap passes into these energies. Stiff modes rule the phonons' mean energy, and far softer ones the atoms' motion, so that Huang–Rhys factor can't be trusted. In our tests in GaN, this method's emission peaks were 0.15 to 0.9 eV too low.", "The energy at a charge of +1 turns on whether one of its orbitals shifts with a band edge from r²SCAN to HSE06, so neither that nor its levels are settled. Whether a charge more positive than 0 is stable isn't known, since that turns on an energy that this method can't give.", "These numbers aren't settled, and are only for information. With the Fermi level at the valence-band top, the formation energy came out at 5.15 eV at a charge of +3, 3.44 eV at +2 and 2.18 eV at +1. Counted from the valence-band top, the runs put the level (+1/0) at 0.67 eV.", "With the Fermi level less than 0.42 eV below the conduction-band bottom its energy is below zero, so it would form until it had pushed the Fermi level back.", "The size correction reaches 2.0 eV, so the energy at a charge of −3 is less sure. Only the nearest neighbours are listed, so longer bonds may be left out. HSE06 often makes so wide a gap too narrow, by a few tenths of an eV or, in the widest, by over 2 eV, so levels may lie further from one edge or both than is given, and one just inside the true gap may be missed. The edges' error also passes into the formation energies of charged states, and of those with a shallow or localised carrier."]}, "run_times": {"this_property": ["Our DFT code, r²SCAN single point (8 atoms, 75 k-points): 9 s on 4 vCPUs (AMD EPYC).", "Our DFT code, HSE06 single point with band energies (8 atoms, 75 k-points, bands at 5 k-points): 46 s on 16 vCPUs (AMD EPYC).", "Our DFT code, r²SCAN single point with band energies (8 atoms, 128 k-points, bands at 4 k-points): 9 s on 4 vCPUs (AMD EPYC).", "Our DFT code, r²SCAN DFPT Γ-point phonons, permittivity and Born charges with their ground state (8 atoms, 128 k-points, further k-points of its own for the field's response): 21 s on 16 vCPUs (AMD EPYC).", "pydefect, finite-size charge corrections, 40 runs: 2 to 4 s each on 4 vCPUs (AMD EPYC), summing to 98 s.", "Its runs, timed or not, include those on the perfect crystal, and any on an element, but not those behind its hull of competing phases."]}}